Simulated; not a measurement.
{"formula": "Ca3LaTl4", "space_group": "R-3m", "property": "relaxed structure and formation energy", "method": {"name": "r²SCAN", "program": "our DFT code", "known_error": "On alloys and other crystals with few anions or none in our tests, it missed measured formation enthalpies by 0.05 eV per atom and volumes by 1.5% on average. Its competing phases and elements may have used any of our builds. Put on one zero, their energies agreed within 0.13 meV per atom in nine of ten, but about one magnetic run in fifty ended in another state."}, "notes": ["A learned potential took the relaxation's first steps, and DFT finished it. No distortion of lower symmetry was looked for, except any that an order of spins or orbitals brings, so the crystal may be unstable against one.", "The values with spin–orbit coupling rest on a further run, with no atom moved. All the others leave it out. In our tests on six compounds, our DFT code and VASP differed by 0.01 eV per atom on average in the coupling's effect on the formation energy.", "The hull is built from a list of measured and predicted phases of these elements, in the same method. Most of those were relaxed by a learned potential and then loosely by DFT, which in a few left the potential's cell as it was.", "Without spin–orbit coupling, which lowers free atoms of Tl, Pb, Bi and Po, the cohesive energy is too high.", "The states at the Fermi level are averaged over about 0.1 eV.", "A label such as Ca1 counts that element's sites, in the structure's order.", "The formation energy is relative to fcc Ca, double hcp La and hcp Tl.", "Our list of phases has no other structure of this formula, so none was compared."], "values": {"formation_energy_eV_per_atom": -0.535, "energy_above_hull_meV_per_atom": 1, "cohesive_energy_eV_per_atom": 2.85, "band_gap_eV": 0.0, "states_at_fermi_level_per_eV_per_atom": 0.63, "unenhanced_sommerfeld_coefficient_mJ_per_K2_per_mol_of_atoms": 1.49, "density_g_per_cm3": 7.56, "volume_Å3_per_atom": 29.58, "magnetic_order": "none", "formation_energy_with_spin_orbit_eV_per_atom": -0.595, "band_gap_with_spin_orbit_eV": 0.0, "states_at_fermi_level_with_spin_orbit_per_eV_per_atom": 0.65, "dimensions_of_bonding": 3, "is_polar": false, "nearest_neighbours_Å": {"Ca–Tl": 3.32, "La–Tl": 3.38}, "neighbours": {"Ca1": "8 Tl (2 at 3.35 and 6 at 3.36 Å) and 6 Ca at 3.86 Å", "Ca2": "8 Tl at 3.32 to 3.49 Å, 3 Ca at 3.86 Å and 3 La at 3.93 Å", "La": "8 Tl (6 at 3.38 and 2 at 3.41 Å) and 6 Ca at 3.93 Å", "Tl1": "5 Ca (1 at 3.35, 3 at 3.37 and 1 at 3.49 Å) and 3 La at 3.38 Å", "Tl2": "7 Ca (1 at 3.32, 3 at 3.35 and 3 at 3.36 Å) and 1 La at 3.41 Å"}, "shortest_distances_of_other_pairs_Å": {"Tl–Tl": 3.88}, "lowest_mixture_of_other_formulas": [{"formula": "CaTl", "space_group": "Pm-3m", "share_of_atoms": 0.5, "formation_energy_eV_per_atom": -0.528, "structure_is_from": "the Materials Project"}, {"formula": "CaLaTl2", "space_group": "Fm-3m", "share_of_atoms": 0.5, "formation_energy_eV_per_atom": -0.542, "structure_is_from": "Alexandria"}], "energy_above_that_mixture_meV_per_atom": 1}, "structure": {"cell": {"a": 5.495, "c": 27.147}, "sites": [["Ca", "3a", 0, 0, 0], ["Ca", "6c", 0, 0, 0.2521], ["La", "3b", 0, 0, 0.5], ["Tl", "6c", 0, 0, 0.1234], ["Tl", "6c", 0, 0, 0.3745]], "relaxed_in": "r²SCAN", "before_relaxation": {"source": "a calculated one from the Alexandria database", "space_group": "R-3m", "cell": {"a": 5.539, "c": 27.231}, "sites": [["Ca", "3a", 0, 0, 0], ["Ca", "6c", 0, 0, 0.2518], ["La", "3b", 0, 0, 0.5], ["Tl", "6c", 0, 0, 0.1242], ["Tl", "6c", 0, 0, 0.3743]]}}, "notes_on_the_results": {"notes": ["The relaxed crystal is itself among the listed phases, one from Alexandria.", "No moments survive from a start with parallel spins."]}, "run_times": {"relaxation_and_ground_state": ["The learned potential PET-MAD, first guess at the structure, which DFT may not use (8 atoms): 12 s on 4 vCPUs (AMD EPYC).", "Our DFT code, r²SCAN single point, 4 runs (8 atoms): from 9 s (196 k-points, light settings) to 17 s (400 k-points) on 4 vCPUs, summing to 54 s.", "Our DFT code, r²SCAN relaxation (8 atoms, 196 k-points, 4 steps): 11 s on 16 vCPUs (Intel Xeon).", "Our DFT code, r²SCAN single point with band energies (8 atoms, 196 k-points, bands at 98 k-points): 20 s on 16 vCPUs (Intel Xeon).", "Our DFT code, r²SCAN single point with density of states (8 atoms, 108 k-points, 864-point k-mesh for the density of states): 22 s on 4 vCPUs (Intel Xeon).", "Our DFT code, r²SCAN+SOC single point with density of states (8 atoms, 108 k-points, 864-point k-mesh for the density of states): 34 s on 16 vCPUs (Intel Xeon).", "Together these used 23 vCPU-minutes."]}}